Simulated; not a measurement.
{"formula": "YPtSb", "space_group": "F-43m", "property": "relaxed structure and ground state", "method": {"name": "revTPSS", "program": "VASP 6.6.1", "in_general": "The crystal is relaxed with density functional theory in VASP, a plane-wave PAW code, using revTPSS, a meta-GGA functional, with spin. DFT starts from a learned potential's guess (PET-MAD or PET-OMat) where that lies near the starting structure, and from the starting structure too where the guess goes far. A few collinear magnetic orders are tried wherever a moment survives, and the relaxation keeps the starting symmetry unless such an order lowers it. All this is at 0 K, for perfectly ordered crystals, without zero-point energy, spin–orbit coupling, a Hubbard U or long-range dispersion forces. VASP gives the energies, forces and stresses, and our own optimiser moves the atoms and the cell, with the stress corrected for the finite cutoff.", "caveats": ["In our tests this functional took one or more elements, which it isn't run on, to energies that seem too low by over 0.1 eV per atom. A compound could do the same."]}, "structure": {"cell": {"a": 6.547}, "sites": [["Y", "4a", 0, 0, 0], ["Pt", "4c", 0.25, 0.25, 0.25], ["Sb", "4b", 0.5, 0.5, 0.5]], "relaxed_in": "revTPSS", "starting_structure": "a measured one from the Crystallography Open Database", "before_relaxation": {"space_group": "F-43m", "cell": {"a": 6.516}, "sites": [["Y", "4a", 0, 0, 0], ["Pt", "4c", 0.25, 0.25, 0.25], ["Sb", "4b", 0.5, 0.5, 0.5]]}}, "values": {"volume_Å3_per_atom": 23.39, "density_g_per_cm3": 9.6, "formation_energy_eV_per_atom": -1.177, "band_gap_eV": 0.48, "least_direct_gap_eV": 0.48, "magnetic_order": "none"}, "measured": ["Measured at an unlisted temperature: a = 6.516 Å (Proc. Rare Earth Res. Conf., 11th 2, 642, 1974; COD 1537831). The relaxed volume is 1.4% larger."], "notes_on_the_results": {"notes": ["Relaxed YPtSb: space group F-43m, 3 atoms in the primitive cell, 23.39 Å³ per atom, 9.60 g/cm³", "Neighbours: Y has 4 Pt at 2.83 Å and 6 Sb at 3.27 Å. Pt has 4 Y at 2.83 Å and 4 Sb at 2.83 Å. Sb has 4 Pt at 2.83 Å and 6 Y at 3.27 Å.", "Formation energy: −1.177 eV per atom, from hcp Y (space group P6_3/mmc), fcc Pt (space group Fm-3m) and rhombohedral Sb (space group R-3m).", "Magnetism: no moments survive from a start with parallel spins.", "Band gap (revTPSS): 0.48 eV, direct, at Γ."]}, "run_times": {"this_calculation": ["VASP, revTPSS single point, 3 runs (3 atoms): from 44 s (8×8×8 k-mesh) to 80 s (4×4×4 k-mesh, spin-polarised, light settings) on 4 vCPUs, summing to 2.8 min.", "The learned potential PET-OMat, finite-difference Hessian to precondition DFT's relaxation (3 atoms): 11 s on 4 vCPUs (AMD EPYC).", "VASP, revTPSS relaxation (3 atoms, 5×5×5 k-mesh, 3 steps): 3.0 min on 4 vCPUs (Intel Xeon).", "VASP, revTPSS single point with band energies (3 atoms, 7×7×7 k-mesh, bands at 77 k-points): 2.6 min on 4 vCPUs (AMD EPYC).", "Together these used 34 vCPU-minutes."]}}